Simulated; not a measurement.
{"material": "amorphous SiO₂/largely crystalline HfO₂ with an oxide layer of Mg, at 10.9×10¹⁴ cations/cm²", "family": "thinner and thicker dipole layers between amorphous silica and largely crystalline hafnia", "design": {"dopant": "Mg", "codopant": null, "share": 50, "cations": 12}, "added_cations_1e14_per_cm2": {"Mg": 10.88}, "method": "Learned potentials made this structure. NEP89 quenched the two films, and PET-MAD relaxed them, and then, with every mass set to 25 u, melted the middle of the stack at 5000 K, held it at 3200 K for 4.5 ps, cooled it to 1400 K in 9 ps and then to 100 K, and relaxed it. r²SCAN at 500 eV (PAW, Γ point, dipole correction) then relaxed it for up to 12 steps, towards 0.12 eV/Å. Atoms tagged 0 stayed where the potentials put them, and those tagged 2 moved as one body. The undoped stacks' and crystalline oxides' values were calculated beforehand in the DFT code, with the same PAW files. A threshold shift is the vacuum step of a blank, which is the same stack with a layer of HfO₂, less this stack's. The blank's layer has as many cations as this one. What HSE06 adds to the blank is taken from a blank with eight. No cell was tested for whether bonds still join the silica to the hafnia.", "check_against_measurements": "At this dose the method failed its check. With La, Al and Y, mean shifts from the blank were 0.37 V off, where predicting no shift gives 0.29, though the three came out in the measured order. From the stack with no layer, which wasn't the check's zero, they were 0.20 V off. The measured values were interpolated or scaled from other doses, and the other elements and quantities are unchecked at this one. Measured with Mg alone, in other stacks: −0.2 V (Ritzenthaler et al., ICICDT 2015) and −0.5 V (Sato et al., VLSI Symposium 2008), both at unknown doses.", "limits": "There is no silicon channel, gate metal or fixed charge, and the layer was put at the interface by hand. The potentials have no explicit long-range electrostatics. PET-MAD's energies favour large dipoles more than r²SCAN's do, so it probably exaggerates differences between layers. The slab's free faces can set its gap. The melt's height is fixed by an assumed volume for each oxide, which the added thickness mostly repeats.", "note": "This is one small glass. Its step scatters from glass to glass by 0.6 to 1.2 V, depending on the layer, so only the mean of many is a prediction. A state's shares are as the DFT code divides it among the atoms, and another division would give other shares.", "zero_of_the_shifts": "The blank only adds HfO₂ to HfO₂, which should shift nothing, yet its vacuum step lies 0.41 ± 0.05 V from that of the stack with no layer, for an unknown cause. So the zero of these shifts is unsure by about that much, and those from the blank were mostly more negative than the measured ones.", "threshold_shift_of_all_cells_V": {"mean": -0.498, "standard_error": 0.091, "cells": 128, "mean_from_the_stack_with_no_layer": -0.088}, "r2SCAN": {"vacuum_step_hafnia_less_silica_eV": -1.431, "slab_gap_eV": 3.75, "highest_filled_state_shares": {"O": 0.94, "Si": 0.01, "Hf": 0.01, "Mg": 0.04}, "lowest_empty_state_shares": {"O": 0.39, "Si": 0.0, "Hf": 0.6, "Mg": 0.0}, "threshold_shift_V": -0.459, "largest_force_left_eV_per_angstrom": 0.114, "dopants": {"Mg": {"effective_coordination_number": 4.04, "oxygen_bond_angstrom": 2.029, "share_of_its_oxygens_on_Si": 0.49, "share_of_its_oxygens_on_Hf": 0.63}}, "Si_O_Si_bridges": 40, "oxygens_on_one_Si": 16, "O_O_bonds": 0}, "structure_from_the_learned_potentials": {"cell_angstrom": [10.5, 10.5, 29.0], "elements": "O Si O O O O O O Si Si O O O Si O O O Si O O Si O O O Si Si O Si Si Si Si O O O O O O Si Si O Si O Si O O O O O Si Si O O O Si O O O Si O O Si O Si O O Si Si O O O O O Hf O O O Hf O O O O O O O O O Hf O Hf O O O O O O O Hf O O O O O Hf O Hf O O O Hf O Hf Hf Hf O O O Hf O Hf Hf O O O Hf Hf O Hf O Hf O O Hf O O O Hf O Hf Hf Hf O Hf O O O Mg Mg Mg O Mg O O Mg O O Mg O O Mg Mg Mg Mg O Mg O O Mg O", "tags": "110000110001111101010001101100011000100010010101110001001001010101101000212111222211222212122122111221111212222212121111211221222122111112122111111111111111111111111111", "positions_angstrom": [[8.48, 2.002, 11.355], [0.79, 1.143, 9.413], [7.84, 9.416, 5.807], [8.157, 5.403, 7.596], [1.144, 0.239, 6.053], [3.814, 4.537, 5.794], [4.335, 0.299, 9.802], [6.871, 0.881, 9.843], [5.002, 1.686, 6.329], [2.759, 5.348, 6.757], [5.724, 2.92, 5.583], [7.2, 2.06, 16.394], [6.056, 1.129, 14.366], [7.369, 2.153, 14.78], [8.799, 6.579, 11.986], [6.281, 7.734, 11.518], [7.448, 3.324, 9.104], [9.834, 5.52, 11.361], [1.737, 1.59, 8.176], [3.685, 0.991, 12.434], [8.158, 5.497, 5.968], [0.932, 2.723, 5.855], [3.029, 6.828, 6.175], [9.359, 5.078, 9.881], [2.24, 6.246, 12.245], [9.995, 9.21, 8.859], [9.955, 8.733, 10.361], [9.994, 2.458, 11.739], [6.322, 9.556, 6.373], [4.019, 7.942, 6.791], [8.679, 4.283, 8.646], [5.163, 5.692, 10.168], [0.884, 6.103, 11.248], [1.177, 5.092, 6.655], [6.14, 9.698, 7.991], [0.122, 8.522, 5.81], [3.34, 2.692, 10.521], [4.744, 5.787, 8.653], [5.435, 4.437, 6.038], [9.903, 0.354, 8.909], [7.65, 7.696, 12.466], [5.652, 0.36, 5.712], [0.051, 3.935, 6.433], [5.496, 5.546, 12.602], [9.838, 3.474, 7.828], [6.084, 2.843, 11.452], [8.956, 8.503, 7.846], [1.817, 0.438, 10.47], [3.333, 1.108, 10.874], [7.153, 2.38, 10.421], [4.578, 7.365, 8.227], [5.369, 8.294, 5.959], [9.338, 4.465, 5.479], [0.797, 7.897, 14.651], [8.583, 6.984, 5.568], [2.973, 9.179, 6.7], [0.362, 2.541, 10.281], [1.333, 9.26, 6.657], [5.412, 1.902, 7.874], [3.529, 7.14, 11.692], [9.041, 8.372, 6.225], [7.252, 7.159, 13.949], [1.845, 1.586, 6.556], [8.544, 1.19, 14.227], [5.596, 4.886, 7.6], [5.093, 6.633, 11.517], [5.632, 0.538, 8.864], [3.397, 1.702, 6.146], [0.19, 9.171, 13.868], [3.217, 5.222, 8.339], [0.969, 8.95, 8.214], [6.674, 5.241, 5.339], [6.417, 7.665, 23.235], [9.462, 4.565, 17.83], [10.373, 5.927, 23.608], [1.579, 3.697, 18.555], [4.819, 7.688, 19.471], [4.417, 2.361, 19.893], [2.315, 9.423, 23.655], [5.12, 9.414, 23.604], [2.633, 4.168, 21.831], [10.414, 4.178, 21.645], [9.489, 2.539, 19.807], [7.53, 3.687, 14.361], [2.315, 5.917, 23.649], [7.889, 0.668, 21.844], [6.415, 0.666, 23.231], [7.561, 9.419, 23.661], [5.306, 4.171, 19.456], [10.42, 0.67, 21.648], [2.73, 4.719, 12.192], [10.365, 2.43, 23.599], [2.639, 0.668, 21.84], [7.394, 9.369, 16.439], [5.17, 7.66, 21.646], [7.892, 7.673, 21.85], [2.295, 9.742, 17.382], [2.983, 2.436, 15.717], [6.196, 6.183, 19.228], [5.163, 4.164, 21.638], [2.309, 2.422, 23.65], [1.937, 8.375, 15.749], [5.029, 0.479, 19.347], [8.812, 7.662, 18.065], [10.491, 4.323, 19.593], [10.422, 7.684, 21.655], [4.236, 4.321, 17.806], [7.886, 4.174, 21.838], [3.753, 5.917, 22.122], [7.556, 2.419, 23.65], [9.004, 5.923, 22.134], [1.166, 4.171, 23.228], [7.828, 5.794, 18.175], [5.168, 0.661, 21.643], [1.032, 8.875, 18.631], [5.118, 5.91, 23.6], [2.652, 5.498, 18.29], [10.149, 6.944, 15.335], [10.274, 7.697, 19.526], [6.245, 5.276, 14.478], [5.114, 2.418, 23.597], [9.383, 0.646, 17.95], [6.852, 0.944, 18.614], [1.171, 7.673, 23.238], [1.166, 0.672, 23.233], [7.116, 3.819, 18.668], [3.755, 9.418, 22.127], [7.561, 5.916, 23.659], [8.999, 2.423, 22.125], [1.095, 6.117, 19.427], [10.371, 9.431, 23.619], [3.75, 2.418, 22.12], [4.317, 0.016, 17.444], [1.801, 0.893, 18.526], [3.818, 9.422, 20.014], [7.981, 9.689, 18.308], [3.528, 7.435, 17.87], [6.411, 4.167, 23.226], [8.559, 2.463, 17.824], [9.008, 9.423, 22.139], [2.64, 7.67, 21.843], [1.526, 2.185, 16.98], [6.241, 9.064, 19.21], [7.424, 5.906, 16.271], [9.106, 5.899, 20.027], [4.541, 3.757, 12.129], [10.429, 0.624, 14.547], [4.14, 1.812, 14.141], [2.025, 5.376, 16.363], [10.498, 5.015, 16.092], [10.247, 2.839, 16.318], [4.83, 3.656, 14.171], [7.328, 0.447, 12.809], [0.106, 1.273, 12.616], [1.253, 0.369, 16.062], [3.78, 4.206, 15.75], [8.166, 9.23, 12.494], [10.029, 4.061, 12.165], [0.104, 0.533, 19.581], [3.225, 6.983, 15.871], [8.2, 7.663, 15.659], [6.054, 0.329, 16.329], [9.242, 9.43, 20.033], [1.942, 3.935, 10.541], [3.863, 5.794, 20.015], [1.739, 6.915, 13.645], [10.129, 9.636, 12.024], [4.703, 5.953, 15.456]]}, "structure_after_r2SCAN": {"cell_angstrom": [10.5, 10.5, 29.0], "elements": "O Si O O O O O O Si Si O O O Si O O O Si O O Si O O O Si Si O Si Si Si Si O O O O O O Si Si O Si O Si O O O O O Si Si O O O Si O O O Si O O Si O Si O O Si Si O O O O O Hf O O O Hf O O O O O O O O O Hf O Hf O O O O O O O Hf O O O O O Hf O Hf O O O Hf O Hf Hf Hf O O O Hf O Hf Hf O O O Hf Hf O Hf O Hf O O Hf O O O Hf O Hf Hf Hf O Hf O O O Mg Mg Mg O Mg O O Mg O O Mg O O Mg Mg Mg Mg O Mg O O Mg O", "tags": "110000110001111101010001101100011000100010010101110001001001010101101000212111222211222212122122111221111212222212121111211221222122111112122111111111111111111111111111", "positions_angstrom": [[8.589, 2.011, 11.196], [0.79, 1.102, 9.412], [7.84, 9.416, 5.807], [8.157, 5.403, 7.596], [1.144, 0.239, 6.053], [3.814, 4.537, 5.794], [4.285, 0.146, 9.654], [6.793, 0.872, 9.906], [5.002, 1.686, 6.329], [2.759, 5.348, 6.757], [5.724, 2.92, 5.583], [7.059, 1.635, 16.21], [5.854, 0.803, 14.224], [7.179, 1.821, 14.602], [8.561, 6.397, 11.896], [6.09, 7.648, 11.528], [7.448, 3.324, 9.104], [9.759, 5.47, 11.373], [1.737, 1.59, 8.176], [3.75, 0.509, 12.311], [8.158, 5.497, 5.968], [0.932, 2.723, 5.855], [3.029, 6.828, 6.175], [9.422, 5.027, 9.859], [2.11, 6.176, 12.144], [9.995, 9.21, 8.859], [9.898, 8.727, 10.349], [10.042, 2.439, 11.744], [6.322, 9.556, 6.373], [4.019, 7.942, 6.791], [8.679, 4.283, 8.646], [5.098, 5.621, 10.169], [0.675, 6.278, 11.358], [1.177, 5.092, 6.655], [6.14, 9.698, 7.991], [0.122, 8.522, 5.81], [3.418, 2.466, 10.606], [4.744, 5.787, 8.653], [5.435, 4.437, 6.038], [9.903, 0.354, 8.909], [7.466, 7.494, 12.445], [5.652, 0.36, 5.712], [0.051, 3.935, 6.433], [5.217, 5.453, 12.602], [9.838, 3.474, 7.828], [6.151, 2.871, 11.477], [8.956, 8.503, 7.846], [1.795, 0.311, 10.407], [3.334, 0.853, 10.816], [7.195, 2.38, 10.431], [4.578, 7.365, 8.227], [5.369, 8.294, 5.959], [9.338, 4.465, 5.479], [0.605, 7.591, 14.58], [8.583, 6.984, 5.568], [2.973, 9.179, 6.7], [0.459, 2.504, 10.294], [1.333, 9.26, 6.657], [5.412, 1.902, 7.874], [3.368, 7.117, 11.609], [9.041, 8.372, 6.225], [7.059, 6.896, 13.895], [1.845, 1.586, 6.556], [8.324, 0.884, 13.958], [5.596, 4.886, 7.6], [4.906, 6.556, 11.51], [5.622, 0.524, 8.846], [3.397, 1.702, 6.146], [0.048, 8.899, 13.835], [3.217, 5.222, 8.339], [0.969, 8.95, 8.214], [6.674, 5.241, 5.339], [6.19, 7.184, 23.023], [9.269, 4.045, 17.589], [10.146, 5.445, 23.396], [1.385, 3.264, 18.377], [4.619, 7.229, 19.271], [4.227, 1.902, 19.694], [2.088, 8.942, 23.443], [4.893, 8.933, 23.392], [2.407, 3.686, 21.619], [10.187, 3.697, 21.433], [9.237, 2.116, 19.631], [7.329, 3.376, 14.274], [2.089, 5.436, 23.437], [7.663, 0.187, 21.632], [6.189, 0.185, 23.019], [7.335, 8.938, 23.449], [5.085, 3.717, 19.248], [10.194, 0.188, 21.436], [2.6, 4.667, 11.873], [10.139, 1.949, 23.387], [2.413, 0.186, 21.628], [7.18, 8.969, 16.274], [4.944, 7.178, 21.434], [7.665, 7.191, 21.638], [2.166, 9.287, 17.328], [2.855, 2.025, 15.541], [5.986, 5.732, 19.002], [4.936, 3.683, 21.426], [2.083, 1.941, 23.438], [1.639, 7.942, 15.804], [4.846, 0.024, 19.168], [8.636, 7.207, 17.832], [10.286, 3.865, 19.379], [10.195, 7.202, 21.443], [4.007, 3.854, 17.616], [7.659, 3.692, 21.626], [3.527, 5.436, 21.91], [7.33, 1.938, 23.438], [8.777, 5.441, 21.922], [0.939, 3.69, 23.016], [7.635, 5.307, 17.995], [4.942, 0.18, 21.431], [0.825, 8.543, 18.632], [4.892, 5.429, 23.388], [2.45, 5.091, 18.059], [9.963, 6.542, 15.104], [10.058, 7.242, 19.323], [6.069, 4.991, 14.394], [4.888, 1.936, 23.385], [9.209, 0.151, 17.797], [6.678, 0.515, 18.434], [0.945, 7.191, 23.026], [0.94, 0.19, 23.021], [6.895, 3.367, 18.467], [3.528, 8.937, 21.915], [7.335, 5.434, 23.447], [8.773, 1.942, 21.913], [0.863, 5.678, 19.161], [10.145, 8.949, 23.407], [3.523, 1.937, 21.908], [4.164, -0.415, 17.269], [1.705, 0.485, 18.424], [3.593, 8.965, 19.79], [7.76, 9.234, 18.14], [3.3, 7.021, 17.701], [6.185, 3.686, 23.014], [8.361, 1.961, 17.689], [8.781, 8.942, 21.927], [2.414, 7.189, 21.631], [1.446, 1.742, 16.845], [6.035, 8.627, 19.062], [7.254, 5.52, 16.108], [8.885, 5.424, 19.81], [4.464, 3.629, 12.013], [10.236, 0.564, 14.584], [3.987, 1.491, 13.962], [1.814, 4.92, 16.143], [10.308, 4.574, 15.843], [10.137, 2.253, 16.069], [4.636, 3.353, 13.983], [6.956, 0.094, 12.67], [0.114, 1.282, 12.679], [1.173, -0.061, 15.985], [3.602, 3.814, 15.58], [8.012, 9.004, 12.474], [10.01, 4.041, 12.191], [-0.003, -0.072, 19.372], [2.943, 6.559, 15.551], [8.06, 7.288, 15.574], [5.867, -0.053, 16.145], [8.974, 8.927, 19.852], [2.092, 3.743, 10.232], [3.642, 5.334, 19.805], [1.767, 6.684, 13.68], [9.937, 9.491, 12.075], [4.521, 5.58, 15.408]]}, "run_times": ["melt and quench of 2 cells with the learned potential PET-MAD, 64 runs (168 atoms): 2,048 to 5,435 s each on 4 vCPUs (AMD EPYC, Intel Xeon).", "r²SCAN relaxation, 128 runs (168 atoms): 111 to 1,016 s each on 16 vCPUs (AMD EPYC, Intel Xeon).", "HSE06 single point, 4 runs (168 atoms): 385 to 671 s each on 16 vCPUs (AMD EPYC, Intel Xeon)."]}